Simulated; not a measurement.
{"material": "Sr₀.₅Pb₀.₅Sn₀.₂₅Ti₀.₇₅O₃/SrSnO₃ on SrSnO₃(001)", "family": "junctions of perovskite oxides", "design": {"substrate": "SrSnO3", "face": "001", "first": "Sr0.5Pb0.5Sn0.25Ti0.75O3", "second": "SrSnO3"}, "junction": "Sr₀.₅Pb₀.₅Sn₀.₂₅Ti₀.₇₅O₃/SrSnO₃ on SrSnO₃(001)", "structure": "perovskite", "substrate": "SrSnO₃", "face": "(001)", "method": {"program": "dft", "version": "0.2.0 for most permittivities and relaxations of superlattices", "settings": "PAW at 520 eV. Each layer is relaxed in r²SCAN as a strained bulk crystal. Its band edges are those of a dielectric-dependent hybrid, which is PBE0 with its share of exact exchange set once to the inverse of the layer's electronic permittivity in r²SCAN. r²SCAN adds the shifts from a finer k-mesh and from spin–orbit coupling. The potentials at the atoms of an r²SCAN superlattice line up the two layers, whose middles are held while the interfaces relax, and the barriers are the mean of its two interfaces'."}, "check_against_measurements": {"summary": "The barrier for holes was compared with five measured junctions (Schafranek et al., 2011; Treske et al., 2015; Baniecki et al., 2017; Kim et al., 2019; Hoffmann et al., 2026), which are too few for a verdict. Two of the five are photoemission values that their authors think 0.3 and 0.4 eV too small, and two more junctions were left out since laboratories disagree. Its mean error was 0.58 eV in a value, more than the measured values' mean size of 0.34 eV, and 0.43 eV in a change between two junctions, which beats predicting no change (0.73 eV) only through one of the five. Two barriers calculated as 1.1 eV were measured as 0.16 and 0.30 eV, and one calculated as −0.54 eV as 0.15 eV. HSE06, which hadn't been chosen beforehand, did better on the same five, with 0.37 eV in a value and 0.16 eV in a change. The barrier for electrons did worse than predicting no change, with a mean error of 1.2 eV on six junctions, whose values were derived from valence offsets and gaps, or from tunnelling fits that their authors call underestimates (Kim et al., 2017 and 2019; Cho et al., 2021). Alloys and the gaps are unchecked.", "properties": {"barrier for holes": {"bar": "missed, with too few cases, an error in a change of 0.43 eV, against a bar of 0.35 and 0.73 for predicting no change, and an error in a value of 0.58 eV, against a bar of 0.17", "least_change_taken_as_resolved": "0.75 eV"}}, "failed": {"barrier for electrons": "an error in a change of 0.83 eV, against a bar of 0.13 and 0.27 for predicting no change"}}, "warnings": "An alloy is one small ordered cell, the interfaces are undoped, and the atoms don't vibrate. Whether a layer could be grown, or would relax its strain, separate or take another structure, is untested. Each bulk layer keeps a centre of inversion, so a ferroelectric is calculated unpolarised. The superlattice's free planes can polarise. In five junctions with a titanate, barring their moves in the plane changed the r²SCAN line-up by up to 0.05 eV. Relaxed in the DFT code's r²SCAN, eleven alloys' lattice constants lay from 0.1% below to 0.8% above the interpolated ones, so an alloy's strains can be out by that much. Two B cations in equal amounts are in rock-salt order, whose gap may be far from a random alloy's. The layers share an AO plane at one interface and a BO₂ plane at the other, and the barriers are the mean of the two. Those planes leave no charge even where the cations' valences differ, so any electron gas is left out.", "definitions": "The barrier for electrons is the second layer's conduction edge less the first's, and that for holes is the first's valence edge less the second's. Of the four methods, the last is the result, and the only one that the check against measurements speaks of. The substrate only sets the lattice in the plane. Strain is positive under tension, against a lattice that in an alloy is interpolated linearly between calculated ones.", "barriers_from_the_first_layer_into_the_second_eV": {"r²SCAN": {"electrons": 0.018, "holes": 0.702}, "HSE06": {"electrons": -0.297, "holes": 1.068}, "dielectric-dependent hybrid": {"electrons": -0.052, "holes": 1.475}, "that hybrid with spin–orbit coupling": {"electrons": -0.029, "holes": 1.483}}, "calculated_alignment": "between straddling and staggered, as one barrier is under 0.1 eV", "layers": [{"material": "Sr₀.₅Pb₀.₅Sn₀.₂₅Ti₀.₇₅O₃", "is_an_ordered_model_of_an_alloy": true, "strains_along_the_cell_vectors_in_the_plane_percent": [2.32, 2.32], "principal_strains_in_the_plane_percent": [2.32, 2.32], "strain_along_the_growth_percent": -1.74, "mean_bonds_A": {"Sn–O": 2.061, "Ti–O": 1.99}, "mean_B_O_B_angles_degrees": {"in the plane": 169.2, "across the plane": 165.9}, "electronic_permittivity_r2scan": 5.92, "share_of_exact_exchange": 0.169, "orbitals_of_the_edges_r2scan": {"valence": {"O 2p": 0.735, "Pb 6s": 0.249, "Pb 6p": 0.012}, "conduction": {"O 2p": 0.005, "Ti 3d": 0.992}}, "gap_eV": {"r²SCAN": 1.911, "HSE06": 2.771, "dielectric-dependent hybrid": 2.853, "that hybrid with spin–orbit coupling": 2.828}, "structure_before_relaxing_A": {"symbols": ["O", "O", "O", "O", "O", "O", "O", "O", "O", "O", "O", "O", "Sn", "Ti", "Ti", "Ti", "Sr", "Pb", "Sr", "Pb"], "cell": [[5.723, 0.0, 0.0], [0.0, 5.723, 0.0], [0.0, 0.0, 7.801698]], "positions": [[1.287675, 1.573825, -0.195035], [4.149175, 1.287675, 0.195035], [1.573825, 4.435325, -0.195035], [4.435325, 4.149175, 0.195035], [0.286161, 0.0, 1.950424], [2.575339, 2.8615, 1.950424], [1.287675, 1.573825, 4.095884], [4.149175, 1.287675, 3.705814], [1.573825, 4.435325, 4.095884], [4.435325, 4.149175, 3.705814], [-0.286161, 0.0, 5.851273], [3.147661, 2.8615, 5.851273], [0.0, 0.0, 0.0], [2.8615, 2.8615, 0.0], [0.0, 0.0, 3.900849], [2.8615, 2.8615, 3.900849], [2.8615, 0.0, 1.950424], [0.0, 2.8615, 1.950424], [2.8615, 0.0, 5.851273], [0.0, 2.8615, 5.851273]]}, "structure_after_relaxing_A": {"symbols": ["O", "O", "O", "O", "O", "O", "O", "O", "O", "O", "O", "O", "Sn", "Ti", "Ti", "Ti", "Sr", "Pb", "Sr", "Pb"], "cell": [[5.723, 0.0, 0.0], [0.0, 5.723, 0.0], [-0.002509, -8e-05, 7.77243]], "positions": [[1.483591, 1.44228, 7.569478], [4.23646, 1.441936, 0.202156], [1.484032, 4.280984, 7.570275], [4.2369, 4.28064, 0.202953], [0.27316, 0.000461, 2.002494], [2.653221, 2.860966, 1.958286], [1.444312, 1.418212, 4.064266], [4.276207, 1.418253, 3.708808], [1.444284, 4.304667, 4.063622], [4.276179, 4.304707, 3.708165], [5.447332, -0.000542, 5.769937], [3.067271, 2.861954, 5.814145], [0.0, -0.0, -0.0], [2.8615, 2.8615, -0.0], [-0.001254, -4e-05, 3.886215], [2.860246, 2.86146, 3.886215], [2.845011, 6.6e-05, 1.973628], [-0.126112, 2.861587, 1.991197], [2.87548, -0.000147, 5.798802], [0.123604, 2.861333, 5.781234]]}}, {"material": "SrSnO₃", "is_an_ordered_model_of_an_alloy": false, "strains_along_the_cell_vectors_in_the_plane_percent": [0.0, 0.0], "principal_strains_in_the_plane_percent": [0.0, 0.0], "strain_along_the_growth_percent": -0.06, "mean_bonds_A": {"Sn–O": 2.06}, "mean_B_O_B_angles_degrees": {"in the plane": 158.3, "across the plane": 158.1}, "electronic_permittivity_r2scan": 3.98, "share_of_exact_exchange": 0.251, "orbitals_of_the_edges_r2scan": {"valence": {"O 2p": 0.992, "Sr 4p": 0.006}, "conduction": {"O 2s": 0.236, "O 2p": 0.208, "Sn 5s": 0.456, "Sr 4s": 0.007, "Sr 5s": 0.092}}, "gap_eV": {"r²SCAN": 2.631, "HSE06": 3.542, "dielectric-dependent hybrid": 4.276, "that hybrid with spin–orbit coupling": 4.281}, "structure_before_relaxing_A": {"symbols": ["O", "O", "O", "O", "O", "O", "O", "O", "O", "O", "O", "O", "Sn", "Sn", "Sn", "Sn", "Sr", "Sr", "Sr", "Sr"], "cell": [[5.723, 0.0, 0.0], [0.0, 5.723, 0.0], [0.0, 0.0, 8.094]], "positions": [[1.287675, 1.573825, -0.202339], [4.149175, 1.287675, 0.202339], [1.573825, 4.435325, -0.202339], [4.435325, 4.149175, 0.202339], [0.286166, 0.0, 2.0235], [2.575334, 2.8615, 2.0235], [1.287675, 1.573825, 4.249339], [4.149175, 1.287675, 3.844661], [1.573825, 4.435325, 4.249339], [4.435325, 4.149175, 3.844661], [-0.286166, 0.0, 6.0705], [3.147666, 2.8615, 6.0705], [0.0, 0.0, 0.0], [2.8615, 2.8615, 0.0], [0.0, 0.0, 4.047], [2.8615, 2.8615, 4.047], [2.8615, 0.0, 2.0235], [0.0, 2.8615, 2.0235], [2.8615, 0.0, 6.0705], [0.0, 2.8615, 6.0705]]}, "structure_after_relaxing_A": {"symbols": ["O", "O", "O", "O", "O", "O", "O", "O", "O", "O", "O", "O", "Sn", "Sn", "Sn", "Sn", "Sr", "Sr", "Sr", "Sr"], "cell": [[5.723, 0.0, 0.0], [0.0, 5.723, 0.0], [0.0, 0.0, 8.089537]], "positions": [[1.243903, 1.615774, 7.803698], [4.105403, 1.245726, 0.285839], [1.617597, 4.477274, 7.803698], [4.479097, 4.107226, 0.285839], [0.38416, 0.076092, 2.022384], [2.47734, 2.937592, 2.022384], [1.243903, 1.615774, 4.330608], [4.105403, 1.245726, 3.758929], [1.617597, 4.477274, 4.330608], [4.479097, 4.107226, 3.758929], [5.33884, -0.076092, 6.067153], [3.24566, 2.785408, 6.067153], [0.0, 0.0, -0.0], [2.8615, 2.8615, -0.0], [-0.0, 0.0, 4.044769], [2.8615, 2.8615, 4.044769], [2.892675, -0.151391, 2.022384], [-0.031175, 2.710109, 2.022384], [2.830325, 0.151391, 6.067153], [0.031175, 3.012891, 6.067153]]}}], "superlattice": {"thicknesses_A": {"Sr₀.₅Pb₀.₅Sn₀.₂₅Ti₀.₇₅O₃": 21.4, "SrSnO₃": 26.3}, "atoms_held": [1, 3, 6, 8, 11, 14, 17, 20, 23, 26, 29, 31, 34, 36, 39, 42, 45, 48, 51, 53, 56, 59, 63, 66, 70, 73, 76, 79, 82, 85, 89, 92, 95, 98, 102, 105, 108, 111, 115, 118], "structure_before_relaxing_A": {"symbols": ["O", "O", "O", "O", "O", "O", "O", "O", "O", "O", "O", "O", "O", "O", "O", "O", "O", "O", "O", "O", "O", "O", "O", "O", "O", "O", "O", "O", "O", "O", "O", "O", "O", "Sn", "Sn", "Sn", "Ti", "Ti", "Ti", "Ti", "Ti", "Ti", "Ti", "Ti", "Sr", "Sr", "Sr", "Pb", "Pb", "Pb", "Sr", "Sr", "Pb", "Pb", "Pb", "O", "O", "O", "O", "O", "O", "O", "O", "O", "O", "O", "O", "O", "O", "O", "O", "O", "O", "O", "O", "O", "O", "O", "O", "O", "O", "O", "O", "O", "O", "O", "O", "O", "O", "O", "O", "O", "O", "O", "Sn", "Sn", "Sn", "Sn", "Sn", "Sn", "Sn", "Sn", "Sn", "Sn", "Sn", "Sn", "Sn", "Sr", "Sr", "Sr", "Sr", "Sr", "Sr", "Sr", "Sr", "Sr", "Sr", "Sr", "Sr", "Sr"], "cell": [[5.723, 0.0, 0.0], [0.0, 5.723, 0.0], [-0.0069, -0.00022, 47.665178]], "positions": [[1.4792, 1.44214, 47.462225], [1.483591, 1.44228, 7.569478], [1.481082, 1.4422, 15.341908], [4.233951, 1.441856, 7.974586], [4.231442, 1.441776, 15.747016], [1.479641, 4.280844, 47.463022], [1.484032, 4.280984, 7.570275], [1.481523, 4.280904, 15.342705], [4.234391, 4.28056, 7.975383], [4.231882, 4.28048, 15.747813], [0.27316, 0.000461, 2.002494], [0.270651, 0.000381, 9.774924], [0.268142, 0.000301, 17.547354], [2.653221, 2.860966, 1.958286], [2.650712, 2.860886, 9.730716], [2.648203, 2.860806, 17.503146], [1.444312, 1.418212, 4.064266], [1.441803, 1.418132, 11.836696], [1.439294, 1.418052, 19.609126], [4.276207, 1.418253, 3.708808], [4.273698, 1.418173, 11.481238], [4.271189, 1.418093, 19.253668], [1.444284, 4.304667, 4.063622], [1.441775, 4.304587, 11.836052], [1.439266, 4.304507, 19.608482], [4.276179, 4.304707, 3.708165], [4.27367, 4.304627, 11.480595], [4.271161, 4.304547, 19.253025], [5.447332, 5.722458, 5.769937], [5.444823, 5.722378, 13.542367], [3.067271, 2.861954, 5.814145], [3.064762, 2.861874, 13.586575], [3.062253, 2.861794, 21.359005], [-0.0, 0.0, -0.0], [5.720491, 5.72292, 7.77243], [5.717982, 5.72284, 15.54486], [2.858991, 2.86142, 7.77243], [2.856482, 2.86134, 15.54486], [5.721746, 5.72296, 3.886215], [5.719237, 5.72288, 11.658645], [5.716728, 5.7228, 19.431075], [2.860246, 2.86146, 3.886215], [2.857737, 2.86138, 11.658645], [2.855228, 2.8613, 19.431075], [2.845011, 6.6e-05, 1.973628], [2.842502, -1.4e-05, 9.746058], [2.839993, 5.722906, 17.518488], [5.596888, 2.861587, 1.991197], [5.594379, 2.861507, 9.763627], [5.59187, 2.861427, 17.536057], [2.87548, 5.722853, 5.798802], [2.872971, 5.722773, 13.571232], [0.123604, 2.861333, 5.781234], [0.121095, 2.861253, 13.553664], [0.118586, 2.861173, 21.326094], [1.237003, 1.615554, 23.110728], [1.237003, 1.615554, 31.200265], [1.237003, 1.615554, 39.289802], [4.098503, 1.245506, 23.682406], [4.098503, 1.245506, 31.771943], [4.098503, 1.245506, 39.86148], [4.105403, 1.245726, 0.285839], [1.610697, 4.477054, 23.110728], [1.610697, 4.477054, 31.200265], [1.610697, 4.477054, 39.289802], [4.472197, 4.107006, 23.682406], [4.472197, 4.107006, 31.771943], [4.472197, 4.107006, 39.86148], [4.479097, 4.107226, 0.285839], [0.37726, 0.075872, 25.418951], [0.37726, 0.075872, 33.508488], [0.37726, 0.075872, 41.598025], [2.47044, 2.937372, 25.418951], [2.47044, 2.937372, 33.508488], [2.47044, 2.937372, 41.598025], [1.237003, 1.615554, 27.727175], [1.237003, 1.615554, 35.816712], [1.237003, 1.615554, 43.906249], [4.098503, 1.245506, 27.155496], [4.098503, 1.245506, 35.245033], [4.098503, 1.245506, 43.33457], [1.610697, 4.477054, 27.727175], [1.610697, 4.477054, 35.816712], [1.610697, 4.477054, 43.906249], [4.472197, 4.107006, 27.155496], [4.472197, 4.107006, 35.245033], [4.472197, 4.107006, 43.33457], [5.33194, 5.646688, 21.374183], [5.33194, 5.646688, 29.46372], [5.33194, 5.646688, 37.553257], [5.33194, 5.646688, 45.642794], [3.23876, 2.785188, 29.46372], [3.23876, 2.785188, 37.553257], [3.23876, 2.785188, 45.642794], [5.7161, 5.72278, 23.396567], [5.7161, 5.72278, 31.486104], [5.7161, 5.72278, 39.575641], [2.8546, 2.86128, 23.396567], [2.8546, 2.86128, 31.486104], [2.8546, 2.86128, 39.575641], [2.8615, 2.8615, -0.0], [5.7161, 5.72278, 27.441336], [5.7161, 5.72278, 35.530873], [5.7161, 5.72278, 43.62041], [2.8546, 2.86128, 27.441336], [2.8546, 2.86128, 35.530873], [2.8546, 2.86128, 43.62041], [2.885775, 5.571389, 25.418951], [2.885775, 5.571389, 33.508488], [2.885775, 5.571389, 41.598025], [5.684925, 2.709889, 25.418951], [5.684925, 2.709889, 33.508488], [5.684925, 2.709889, 41.598025], [2.823425, 0.151171, 21.374183], [2.823425, 0.151171, 29.46372], [2.823425, 0.151171, 37.553257], [2.823425, 0.151171, 45.642794], [0.024275, 3.012671, 29.46372], [0.024275, 3.012671, 37.553257], [0.024275, 3.012671, 45.642794]]}, "structure_after_relaxing_A": {"symbols": ["O", "O", "O", "O", "O", "O", "O", "O", "O", "O", "O", "O", "O", "O", "O", "O", "O", "O", "O", "O", "O", "O", "O", "O", "O", "O", "O", "O", "O", "O", "O", "O", "O", "Sn", "Sn", "Sn", "Ti", "Ti", "Ti", "Ti", "Ti", "Ti", "Ti", "Ti", "Sr", "Sr", "Sr", "Pb", "Pb", "Pb", "Sr", "Sr", "Pb", "Pb", "Pb", "O", "O", "O", "O", "O", "O", "O", "O", "O", "O", "O", "O", "O", "O", "O", "O", "O", "O", "O", "O", "O", "O", "O", "O", "O", "O", "O", "O", "O", "O", "O", "O", "O", "O", "O", "O", "O", "O", "O", "Sn", "Sn", "Sn", "Sn", "Sn", "Sn", "Sn", "Sn", "Sn", "Sn", "Sn", "Sn", "Sn", "Sr", "Sr", "Sr", "Sr", "Sr", "Sr", "Sr", "Sr", "Sr", "Sr", "Sr", "Sr", "Sr"], "cell": [[5.723, 0.0, 0.0], [0.0, 5.723, 0.0], [-0.0069, -0.00022, 47.665178]], "positions": [[1.216498, 1.645136, 47.371388], [1.483591, 1.44228, 7.569478], [1.502396, 1.410785, 15.351237], [4.233951, 1.441856, 7.974586], [4.234815, 1.454224, 15.721202], [1.633062, 4.508828, 47.386787], [1.484032, 4.280984, 7.570275], [1.437204, 4.243093, 15.346415], [4.234391, 4.28056, 7.975383], [4.203046, 4.302839, 15.74581], [0.259955, 0.036345, 1.983647], [0.270651, 0.000381, 9.774924], [0.261077, -0.142773, 17.55516], [2.542011, 2.902834, 1.990026], [2.650712, 2.860886, 9.730716], [2.632671, 2.82221, 17.501183], [1.383616, 1.39565, 4.082022], [1.441803, 1.418132, 11.836696], [1.409362, 1.365005, 19.586643], [4.191642, 1.407864, 3.729778], [4.273698, 1.418173, 11.481238], [4.285736, 1.342081, 19.270419], [1.399428, 4.343632, 4.075201], [1.441775, 4.304587, 11.836052], [1.496074, 4.263353, 19.612931], [4.237512, 4.26891, 3.739521], [4.27367, 4.304627, 11.480595], [4.251232, 4.238034, 19.247896], [5.42759, 5.73721, 5.77598], [5.444823, 5.722378, 13.542367], [2.989587, 2.859952, 5.820102], [3.064762, 2.861874, 13.586575], [3.144509, 2.785572, 21.349724], [-0.007739, 0.017944, -0.046436], [5.720491, 5.72292, 7.77243], [5.716044, 5.748172, 15.547741], [2.858991, 2.86142, 7.77243], [2.877578, 2.863243, 15.544373], [5.866636, 5.70153, 3.909605], [5.719237, 5.72288, 11.658645], [5.708221, 5.923198, 19.453637], [3.051808, 2.837238, 3.89546], [2.857737, 2.86138, 11.658645], [2.848666, 3.017373, 19.418849], [2.896423, -0.087722, 1.998369], [2.842502, -1.4e-05, 9.746058], [2.835241, 5.822412, 17.509366], [5.808945, 2.803063, 2.000122], [5.594379, 2.861507, 9.763627], [5.681679, 3.071086, 17.517076], [2.920966, 5.713514, 5.806609], [2.872971, 5.722773, 13.571232], [0.243189, 2.839282, 5.806395], [0.121095, 2.861253, 13.553664], [-0.008396, 3.055736, 21.350203], [1.220001, 1.630638, 23.14988], [1.237003, 1.615554, 31.200265], [1.240675, 1.614849, 39.278196], [4.076814, 1.209675, 23.636541], [4.098503, 1.245506, 31.771943], [4.102461, 1.252003, 39.8526], [4.046759, 1.196917, 0.169689], [1.655476, 4.511495, 23.142977], [1.610697, 4.477054, 31.200265], [1.607759, 4.476296, 39.280421], [4.495061, 4.086071, 23.64925], [4.472197, 4.107006, 31.771943], [4.469023, 4.113744, 39.853475], [4.505631, 4.088845, 0.204961], [0.363707, 0.069179, 25.41875], [0.37726, 0.075872, 33.508488], [0.383197, 0.084506, 41.57823], [2.493333, 2.929791, 25.413013], [2.47044, 2.937372, 33.508488], [2.466114, 2.940209, 41.578937], [1.236639, 1.615766, 27.718133], [1.237003, 1.615554, 35.816712], [1.238087, 1.621899, 43.881263], [4.097538, 1.238052, 27.156623], [4.098503, 1.245506, 35.245033], [4.101113, 1.253894, 43.313815], [1.616575, 4.476754, 27.718547], [1.610697, 4.477054, 35.816712], [1.610242, 4.482744, 43.873327], [4.480282, 4.098548, 27.15661], [4.472197, 4.107006, 35.245033], [4.470304, 4.11637, 43.307812], [5.433943, 5.605409, 21.353695], [5.334848, 5.644935, 29.463347], [5.33194, 5.646688, 37.553257], [5.349356, 5.646122, 45.604344], [3.238281, 2.783275, 29.462966], [3.23876, 2.785188, 37.553257], [3.225456, 2.805099, 45.606876], [5.727979, 5.721341, 23.396217], [5.7161, 5.72278, 31.486104], [5.71682, 5.725924, 39.565885], [2.855212, 2.852984, 23.385216], [2.8546, 2.86128, 31.486104], [2.854646, 2.863872, 39.566286], [2.875169, 2.871069, -0.039402], [5.716333, 5.719375, 27.441763], [5.7161, 5.72278, 35.530873], [5.719874, 5.729734, 43.590291], [2.859945, 2.858001, 27.439224], [2.8546, 2.86128, 35.530873], [2.852894, 2.868036, 43.592158], [2.883764, 5.567953, 25.412946], [2.885775, 5.571389, 33.508488], [2.887023, 5.576322, 41.580977], [5.695732, 2.705878, 25.412632], [5.684925, 2.709889, 33.508488], [5.685642, 2.71546, 41.580522], [2.857916, 0.132831, 21.336334], [2.824202, 0.149556, 29.462673], [2.823425, 0.151171, 37.553257], [2.83076, 0.155443, 45.610691], [0.026033, 3.0107, 29.461633], [0.024275, 3.012671, 37.553257], [0.02044, 3.025029, 45.611251]]}}, "run_times": ["r²SCAN relaxation of a strained layer in the DFT code, 4 runs (20 atoms): 24 to 54 s each on 16 vCPUs (AMD EPYC).", "r²SCAN bands and permittivity of a strained layer in the DFT code, 2 runs (20 atoms): 63 to 181 s each on 16 vCPUs (AMD EPYC, Intel Xeon).", "r²SCAN, HSE06, dielectric-dependent hybrid and spin–orbit levels of a strained layer in the DFT code, 2 runs (20 atoms): 184 to 259 s each on 16 vCPUs (Intel Xeon).", "r²SCAN relaxation of the superlattice (120 atoms): 335 s on 16 vCPUs (Intel Xeon)."]}